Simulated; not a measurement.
{"formula": "Sc3InP", "space_group": "Pm-3m", "property": "relaxed structure and formation energy", "method": {"name": "r²SCAN", "program": "dft", "known_error": "On compounds other than oxides and halides in our tests, it missed measured formation enthalpies by 0.06 eV per atom and volumes by 1.6% on average. Its competing phases and elements may have used any of our builds. Put on one zero, their energies agreed within 0.13 meV per atom in nine of ten, but about one magnetic run in fifty ended in another state."}, "notes": ["A learned potential took the relaxation's first steps, and DFT finished it. No distortion of lower symmetry was looked for, except any that an order of spins or orbitals brings, so the crystal may be unstable against one.", "The hull is built from a list of measured and predicted phases of these elements, in the same method. Most of those were relaxed by a learned potential and then loosely by DFT, which in a few left the potential's cell as it was.", "In our tests the cohesive energies of 22 transition metals missed by 0.4 eV per atom on average, and a compound carries its elements' errors in proportion.", "The states at the Fermi level are averaged over about 0.1 eV.", "Our list of phases has no other structure of this formula, so none was compared."], "structure": {"cell": {"a": 4.882}, "sites": [["Sc", "3c", 0, 0.5, 0.5], ["In", "1a", 0, 0, 0], ["P", "1b", 0.5, 0.5, 0.5]], "relaxed_in": "r²SCAN", "before_relaxation": {"source": "a calculated one from the Alexandria database", "space_group": "Pm-3m", "cell": {"a": 4.89}, "sites": [["Sc", "3c", 0, 0.5, 0.5], ["In", "1a", 0, 0, 0], ["P", "1b", 0.5, 0.5, 0.5]]}}, "values": {"formation_energy_eV_per_atom": -0.861, "energy_above_hull_meV_per_atom": 106, "cohesive_energy_eV_per_atom": 4.43, "band_gap_eV": 0.0, "states_at_fermi_level_per_eV_per_atom": 0.44, "unenhanced_sommerfeld_coefficient_mJ_per_K2_per_mol_of_atoms": 1.04, "density_g_per_cm3": 4.01, "volume_Å3_per_atom": 23.27, "magnetic_order": "none", "dimensions_of_bonding": 3, "is_polar": false, "nearest_neighbours_Å": {"Sc–P": 2.44, "Sc–In": 3.45}, "neighbours": {"Sc": "2 P at 2.44 Å (180° apart), 8 Sc at 3.45 Å and 4 In at 3.45 Å", "In": "12 Sc at 3.45 Å [cuboctahedron]", "P": "6 Sc at 2.44 Å [PSc₆ octahedron]"}, "lowest_mixture_of_other_formulas": [{"formula": "Sc3P2", "space_group": "Pnma", "share_of_atoms": 0.5, "formation_energy_eV_per_atom": -1.425, "structure_is_from": "the Materials Project"}, {"formula": "Sc2In", "space_group": "P6_3/mmc", "share_of_atoms": 0.3, "formation_energy_eV_per_atom": -0.477, "structure_is_from": "the Materials Project"}, {"formula": "ScIn", "space_group": "P4/mmm", "share_of_atoms": 0.2, "formation_energy_eV_per_atom": -0.556, "structure_is_from": "the Materials Project"}], "energy_above_that_mixture_meV_per_atom": 106}, "notes_on_the_results": {"notes": ["The formation energy is relative to hcp Sc (ferromagnetic in r²SCAN, unlike the real metal; the moments lower that metal by about 40 meV per Sc atom), tetragonal In and black P (measured enthalpies usually start from red P or else from white P, which lies higher).", "No lower state came from starting with parallel spins."]}, "run_times": {"relaxation_and_ground_state": ["The learned potential PET-MAD, first guess at the structure, which DFT may not use (5 atoms): 12 s on 4 vCPUs (AMD EPYC).", "r²SCAN single point, 5 runs (5 atoms): from 6 s (7×7×7 k-mesh, light settings) to 8 s (7×7×7 k-mesh, spin-polarised, light settings) on 4 vCPUs (Intel Xeon), summing to 35 s.", "r²SCAN relaxation (5 atoms, 500 k-points, 4 steps): 9 s on 4 vCPUs (Intel Xeon).", "r²SCAN single point with band energies (5 atoms, 500 k-points, bands at 85 k-points): 10 s on 4 vCPUs (Intel Xeon).", "Together these used 4.4 vCPU-minutes."]}}